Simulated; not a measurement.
{"formula": "RbNa3Cu2As2", "space_group": "Pm", "property": "spin–orbit splittings at the band edges", "method": {"name": "r²SCAN with spin–orbit coupling", "program": "dft", "known_error": "In our tests on 11 semiconductors with no atom heavier than tellurium, r²SCAN's split-off energies were typically 5% under the measured ones (in Carrier and Wei, arXiv:cond-mat/0403409), while its gaps are usually too narrow, and its spin splittings have had only one test against measurement (Sakano et al., arXiv:1205.3005)."}, "notes": ["The bands, and so the gap, were made self-consistent with spin–orbit coupling, with no atom moved.", "Coordinates of k are in the reciprocal axes of the conventional cell."], "caution": "Some of these results are doubtful; see the notes after them.", "structure": {"cell": {"a": 5.582, "b": 5.361, "c": 6.52, "beta": 105.2}, "sites": [["Rb", "1a", 0, 0, 0], ["Na", "1a", 0.3668, 0, 0.6745], ["Na", "1b", 0.1108, 0.5, 0.3643], ["Na", "1b", 0.7567, 0.5, 0.6684], ["Cu", "2c", 0.5696, 0.2582, 0.191], ["As", "1a", 0.7931, 0, 0.4595], ["As", "1b", 0.3524, 0.5, 0.9063]], "relaxed_in": "r²SCAN", "starting_structure": "a calculated one from the Open Quantum Materials Database"}, "values": {"r²SCAN_gap_without_the_coupling_eV": 0.61, "r²SCAN_gap_with_the_coupling_eV": 0.59, "valence_top_at": "zone-boundary point k = (0, 0, 0.5)", "conduction_bottom_at": "Γ", "valence_spin_splitting_meV": 0, "valence_spin_splitting_coefficient_α_eV_Å": 0.24, "conduction_spin_splitting_meV": 0, "conduction_spin_splitting_coefficient_α_eV_Å": 0.17}, "ground_state": {"method": "r²SCAN", "program": "dft", "energy_above_hull_meV_per_atom": 47, "magnetic_order": "none"}, "notes_on_the_results": {"notes": ["r²SCAN's gap with the coupling, 0.59 eV, is well under HSE06's with spin–orbit coupling, 1.05, which can make the spin splittings many times too large.", "Without the coupling, neither edge is a threefold level that lies clear of the other bands, so no split-off energy is given.", "Spins at the valence edge: the band's two branches lie within 1 meV of each other. Near the zone-boundary point k = (0, 0, 0.5) they part by 2αk, with a linear coefficient α of 0.24 eV Å along [0 1 0] and next to nothing across it. The spins keep mostly to one axis, roughly along [2 0 3]. Their component along it makes up 100% of their squared length, with each direction of k weighted by its splitting squared. Rashba's pattern makes up 49% of the spins' squared length, with the same weights.", "Spins at the conduction edge: the band's two branches lie within 1 meV of each other. Near Γ they part by 2αk, with a linear coefficient α of 0.17 eV Å along [0 1 0] and next to nothing across it. The spins keep mostly to one axis, along [2 0 −1]. Their component along it makes up 95% of their squared length, with each direction of k weighted by its splitting squared. Rashba's pattern makes up 53% of the spins' squared length, with the same weights.", "The remaining notes are on the crystal's structure and ground state.", "At its size, the gap in r²SCAN is typically 20 to 40% too narrow, by our tests, and can be under half the real one."]}, "run_times": {"this_property": ["r²SCAN+SOC single point with band energies (8 atoms, 80 k-points, with a search for the band edges over many further k-points): 48 s on 16 vCPUs (Intel Xeon)."]}}